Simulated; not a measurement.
{"what": "One Ar atom of 50 eV hits amorphous SiO₂ with 4.1 Si–CH₃ per nm², along the normal, as an ion from a plasma would", "aimed_at": "a point 0.1 Å from the middle of the widest gap between the top atoms", "series": "Other records change one of the energy, the projectile, the angle, the aim and the surface.", "method": "Born–Oppenheimer dynamics on r²SCAN forces from plane-wave PAW DFT in VASP, at a cutoff of 400 eV, with the PAW files O_GW_new, Si_GW, H_GW, C_GW_new and Ar_GW, the Γ point, Gaussian smearing of 0.08 eV and no dipole correction. Our script moved the atoms by velocity Verlet, with a varying time step. The slab was relaxed in r²SCAN, to forces of 0.09 eV/Å, and starts at rest, with no thermal or zero-point motion. The Ar arrives as a neutral atom with 50 eV far from the surface, and stands for an ion that has been neutralised on its way in. The atoms at the slab's back are on weak springs, with friction and a mass of at least 16 daltons, so that they take up the shock as a deep solid would. Atoms over 6.8 Å to the side of the first contact have a weaker friction, which takes up what would have spread sideways, unless the projectile has touched them or they're off their sites. Spin-polarised states are tried as atoms come loose. They're also tried every 70 steps while a bond is broken. From 110 fs on, up to 32 more trials come every four steps while a recoil of B, C, N, O, S, Se, Mo or W that has been torn from its bonds has no moment, or has come back with a high spin (when a lower one is tried), and up to 20 of them every ten steps while a bond is broken and there's no spin. A torn recoil counts as loose. If a trial's state is lower, and the atom or group that gains the moment is loose, that gets the difference back as motion, having been pulled back by too high a state. Otherwise the difference is lost. Whatever comes clear of the slab is taken out of the cell, and its energy is corrected for the rest of its way by calculating it and the slab apart. The run ends 60 fs after the last atom had 1 eV or was on its way out, or at a limit of time or steps. It goes on for up to 510 fs after the hardest collision while a halogen, or a projectile heavier than He, is driven in and most of the energy is potential, since it may then rebound. If a bond has changed, an atom other than H is over 2 Å from its place, or the slab has gained or lost an atom, it's then relaxed with its back held, which is a sudden quench.", "surface": "The slab was cut from a glass that the learned potential PET-MAD-S 1.6 quenched from the melt, and that r²SCAN+rVV10 relaxed to zero stress. Its lower part is held, and the cut bonds there are capped with H or OH. That potential chose which silanols to condense, and annealed the top, and r²SCAN+rVV10 then chose among several forms. CH₃ took the place of every silanol's OH, and one Si bears two. This is one patch of 1.5 nm² of one glass, whose sites differ from each other and from other patches'. It has strained small rings, and hollows about 5 Å deep. Its CH₃ are crowded, so taking one off can also release strain. For this impact it was repeated sideways, to 2 times the area. The cell is Si₅₈C₁₂O₁₀₈H₄₈, over 290 Å², and 11.3 Å thick. Here only 38 atoms count as its back, and the rest are free.", "known_errors": "This is one trajectory, and no yield or mean. The first collision changes smoothly with the aim and the energy, but what leaves and what damage stays can change wholly with a shift of a few tenths of an Å, as a real surface's vibrations would bring. The surface is undamaged, where one under a plasma is soon disordered. The electrons stay in their ground state, so an ion's neutralisation energy and any heating of the electrons are left out. Along the part of its path that lies no more than 1 Å outside the slab, Lindhard and Scharff's formula puts the projectile's loss to them at 3.1 eV (6% of its energy), which is only a rough guide for so slow an atom, and ignores the slab's gap, which should lessen it. The usual cells' sizes and frictions were tested with the learned potential NEP89 and a ZBL repulsion, on 780 impacts of Ar at 25 to 75 eV on 13 surfaces, against cells of about 800 to 1,500 atoms, which for the amorphous ones were wider but no deeper. The projectile's fate was the same in 97%, and the energy that it kept differed by a mean 0.4% of the impact's. Where either cell lost an atom off its top, both lost as many in about 70%. The counts of broken bonds differed by 28% of their mean. This sort of impact hasn't been checked against measurements.", "depths": "Depths count down from the host's top, which is the highest atom of its own elements in the slab at rest, outside any loose molecule, and are negative above that. Bonds are judged by distance.", "first_atoms_near_the_line_of_flight_in_r²SCAN": [{"atom": "O", "depth_Å": 1.67, "off_the_line_by_Å": 1.83, "bonded_to": "2 Si", "its_shortest_bond_Å": 1.64, "Bader_charge_e": -1.62}, {"atom": "O", "depth_Å": 2.49, "off_the_line_by_Å": 1.53, "bonded_to": "2 Si", "its_shortest_bond_Å": 1.62, "Bader_charge_e": -1.63}, {"atom": "Si", "depth_Å": 3.47, "off_the_line_by_Å": 1.34, "bonded_to": "4 O", "its_shortest_bond_Å": 1.62, "Bader_charge_e": 3.23}, {"atom": "O", "depth_Å": 3.9, "off_the_line_by_Å": 0.72, "bonded_to": "2 Si", "its_shortest_bond_Å": 1.63, "Bader_charge_e": -1.62}], "the_hardest_collision": {"about": "The step with the greatest force on the projectile, before anything had left. Its potential energy counts from the slab at rest and the projectile far away, and is a single point in each method on r²SCAN's structures.", "fs": 32.2, "depth_Å": 2.69, "nearest_atom": "O", "distance_Å": 1.5, "r²SCAN_force_eV_per_Å": 44.6, "the_projectile's_kinetic_energy_eV": 18.63, "potential_energy_eV": {"r²SCAN": 20.92, "r²SCAN+rVV10": 20.73, "PBEsol": 20.07, "RPBE": 21.75}, "the_methods'_spread": "1.68 eV, which is 3% of the impact's energy"}, "starting_structure": {"about": "36 atoms at and beneath the first contact, relaxed in r²SCAN. All places are in Cartesian Å, with x and y from the aim, and z from the host's top. The line of flight crosses x = y = 0 at z = -0.43.", "cell": [[11.864, 12.041, 0.0], [-12.232, 12.041, 0.0], [0.0, 0.0, 25.3]], "r²SCAN_gap_on_these_k-points_eV": 6.16, "atoms": ["H 3.65 -1.68 1.36", "H -2.78 -1.99 1.06", "C -3.80 -2.29 0.78", "H 3.58 2.44 0.73", "H -3.76 -3.32 0.40", "C 3.40 -1.54 0.30", "H 3.03 -0.52 0.18", "H 2.58 -2.22 0.05", "O -3.61 0.33 0.00", "C 3.59 2.44 -0.37", "O 0.84 3.01 -0.43", "Si -4.43 -1.04 -0.43", "O -1.46 1.90 -0.53", "H 4.59 2.70 -0.72", "H 3.38 1.42 -0.72", "Si 4.86 -1.83 -0.80", "Si 2.27 3.53 -1.00", "Si -2.54 0.86 -1.09", "Si -0.33 2.62 -1.45", "O -1.76 -0.47 -1.67", "O -4.06 -1.43 -2.02", "O -0.89 3.97 -2.19", "O -3.41 1.65 -2.21", "O 4.34 -1.74 -2.36", "O 0.24 1.51 -2.49", "O 2.16 3.53 -2.67", "Si -2.57 -1.48 -2.69", "O -2.07 -3.04 -2.81", "O 2.62 0.18 -2.86", "Si 3.94 -0.63 -3.44", "Si 1.18 0.64 -3.47", "O 0.29 -0.66 -3.90", "O -2.39 -0.79 -4.17", "O 1.50 1.49 -4.82", "Si -0.97 -0.59 -4.95", "O -0.84 0.80 -5.80"]}, "run_times": ["r²SCAN relaxation in VASP, 2 runs (226 atoms): 3,784 to 5,189 s each on 32 vCPUs (AMD EPYC).", "single points of a free atom or molecule in VASP, in several spin states (r²SCAN), 2 runs (1 atoms): 32 to 85 s each on 16 vCPUs (AMD EPYC).", "a leg of a r²SCAN trajectory in VASP, 14 runs (227 atoms): 7,119 to 17,701 s each on 32 vCPUs (AMD EPYC, Intel Xeon).", "single points in VASP (r²SCAN, r²SCAN+rVV10, PBEsol, RPBE), 2 runs (226 to 227 atoms): 1,049 to 1,615 s each on 32 vCPUs (AMD EPYC).", "single points of a free atom or molecule in VASP, in several spin states (r²SCAN, r²SCAN+rVV10, PBEsol, RPBE) (1 atoms): 54 s on 16 vCPUs (AMD EPYC).", "r²SCAN single point in VASP, with Bader's charges by critic2 (226 atoms): 591 s on 32 vCPUs (Intel Xeon)."]}